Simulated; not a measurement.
{"formula": "InO(OH)", "space_group": "Pmn2_1", "property": "orbital make-up of the electronic states", "method": {"name": "r²SCAN, with Löwdin's projections of the states", "program": "our DFT code", "known_error": "In our tests on 61 crystals, our DFT code and VASP agreed within 0.05 eV on a centre and 1 point on a share nine times in ten, but another choice of orbitals often changes a share by 10 to 60% of itself, and typically moves a centre by 0.1 eV, or by 0.3 for an early metal's d and 0.7 for a metal's p."}, "notes": ["Our DFT code projects the states on free atoms' orbitals, made orthogonal by Löwdin's method, and our own script averages over energy, so counts and shares are approximate.", "A shell's centre is the mean energy of the middle 80% of its filled states, over all its element's atoms, and its marks are the means around their 10% and 90% points. Its count includes its share of the bonds, so a formally empty shell has one too.", "What a shell has below the lowest energy that is counted, as in the 2s bands of N, O and F, is left out, so its count can be short.", "Energies are from the valence-band top, and states are counted down to −12 eV, or −17 for In 5s. A shell may have gaps between its marks, so its centre is a mean and needn't be a level. Weight in a distant band can pull a mark far out, and the centre too.", "The shares of the highest filled and the lowest empty state are means over any states that are degenerate with them. Those within 0.3 eV can differ, since a flatter band nearby can outweigh that state.", "The rest of the states lies in shells that aren't named, such as most elements' outer s, or in no orbital, as between the atoms.", "These states are calculated without spin–orbit coupling, which would split In 5p.", "The remaining notes are on the crystal's structure and ground state.", "The gap in r²SCAN is typically 20 to 30% too narrow, by our tests."], "structure": {"cell": {"a": 3.294, "b": 4.604, "c": 5.294}, "sites": [["In", "2a", 0, 0.2261, 0], ["O", "2a", 0, 0.0217, 0.3614], ["O", "2a", 0, 0.4842, 0.6377], ["H", "2a", 0, 0.3065, 0.5227]], "relaxed_in": "r²SCAN", "starting_structure": "a measured one from the Crystallography Open Database"}, "values": {"filled_shells": {"In 5s": {"electrons_per_atom": 0.6, "centre_eV": -4.53, "lower_mark_eV": -5.8, "upper_mark_eV": -2.8}, "In 5p": {"electrons_per_atom": 0.7, "centre_eV": -2.85, "lower_mark_eV": -5.6, "upper_mark_eV": -1.1}, "O 2p": {"electrons_per_atom": 4.9, "centre_eV": -2.18, "lower_mark_eV": -5.4, "upper_mark_eV": -0.3}, "H 1s": {"electrons_per_atom": 0.3, "centre_eV": -5.47, "lower_mark_eV": -6.2, "upper_mark_eV": -3.6}}, "shares_within_0.3_eV_of_the_valence_band_top_percent": {"O 2p": 96, "In 5p": 1, "the rest": 4}, "shares_within_0.3_eV_of_the_conduction_band_bottom_percent": {"In 5s": 56, "O 2p": 7, "H 1s": 6, "In 5p": 3, "the rest": 28}, "shares_of_the_highest_filled_state_percent": {"O 2p": 96, "the rest": 4}, "shares_of_the_lowest_empty_state_percent": {"In 5s": 60, "H 1s": 7, "O 2p": 3, "the rest": 30}}, "ground_state": {"method": "r²SCAN", "program": "our DFT code", "energy_above_hull_meV_per_atom": 0, "magnetic_order": "none"}, "run_times": {"this_property": ["Our DFT code, r²SCAN single point with density of states (8 atoms, 240 k-points, 2,244-point k-mesh for the density of states): 11 s on 16 vCPUs (AMD EPYC)."]}}